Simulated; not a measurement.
{"formula": "BaLaAuSeS2", "space_group": "Cmcm", "property": "point defect", "of": {"defect": "S vacancy"}, "method": {"name": "r²SCAN+rVV10 supercell at one k-point, searched from several starting structures in PBEsol, corrected for its size, and set against HSE06's band edges", "program": "VASP 6.6.1, with our DFT code for the band edges and the permittivity, and pydefect 0.10.1 for the correction", "known_error": "Seven anion vacancies' levels were 0.6 eV from measured ones on average; formation energies were 0.5 eV off for Schottky and Frenkel pairs, nearly all in halides, and a like calculation of neutral oxygen vacancies was 0.8 eV off."}, "notes": ["Charges from +2 to 0 were calculated, in a supercell of 60 atoms whose images lie 10.9 Å apart. There, at one mean-value k-point, away from Γ, VASP relaxed six defect structures with PBEsol, and then, with r²SCAN+rVV10, the best at each charge that the defect held. A relaxation stops, often at its first step in the second functional, once it is predicted to gain under 4 meV more in the first or 8 meV in the second, and that gain is counted. One that runs out of steps may have up to 50 meV left. The size correction (after Kumagai and Oba) uses a static permittivity of 12.2 to 19.1 by axis.", "The remaining notes are on the crystal's structure and ground state.", "The gap in r²SCAN+rVV10 is typically 20 to 30% too narrow, by our tests."], "caution": "Some of these results are doubtful; see the notes after them.", "structure": {"cell": {"a": 4.231, "b": 13.939, "c": 10.941}, "sites": [["Ba", "4c", 0, 0.2414, 0.25], ["La", "4a", 0, 0, 0], ["Au", "4c", 0, 0.5334, 0.25], ["Se", "4c", 0, 0.9139, 0.25], ["S", "8f", 0, 0.3636, 0.5637]], "relaxed_in": "r²SCAN+rVV10", "starting_structure": "a calculated one from the Open Quantum Materials Database"}, "values": {"host_band_gap_eV": 2.43, "stable_charges": [2, 0], "further_charges_may_be_stable": true, "transition_levels": [{"charges": "+2/0", "above_valence_band_eV": 0.64, "below_conduction_band_eV": 1.79}], "formation_energy_with_fermi_level_at_valence_band_top_eV": {"+2": 0.94, "+1": 1.7, "0": 2.23}, "formation_energy_with_fermi_level_in_mid_gap_eV": 2.23, "growth_for_these_energies": {"favours_the_defect": "most", "chemical_potentials_from_elements_at_0_K_eV": {"S": -0.39}, "in_equilibrium_with": ["the phases into which the crystal would decompose, in its place", "solid BaSe from the Materials Project", "solid LaS₂ from the Materials Project", "solid BaLa₂S₄ from the Materials Project", "solid LaSeS from the Materials Project"]}, "opposite_growth": {"chemical_potentials_from_elements_at_0_K_eV": {"S": -0.38}, "in_equilibrium_with": ["the phases into which the crystal would decompose, in its place", "elemental Au", "solid BaSe from the Materials Project", "solid LaS₂ from the Materials Project", "solid LaSeS from the Materials Project", "solid BaAu₂S₂"], "adds_to_formation_energy_eV": 0.01}, "capture_of_a_carrier": {"charge_before": 2, "captures": "electron", "zero_phonon_line_eV": 1.68, "relaxation_energy_eV": 0.82, "mean_phonon_energy_meV": 13, "huang_rhys_factor": 62.8, "classical_barrier_to_nonradiative_capture_eV": 0.22, "emission_peak_if_radiative_eV": 0.86, "emission_width_at_300_K_eV": 0.49}}, "ground_state": {"method": "r²SCAN+rVV10", "program": "our DFT code", "energy_above_hull_meV_per_atom": 44, "magnetic_order": "none"}, "notes_on_the_results": {"notes": ["Aligned by the mean electrostatic potential, HSE06's valence-band top lies 0.32 eV below r²SCAN+rVV10's, and its conduction-band bottom 0.15 eV above r²SCAN+rVV10's, whose gap is 1.95 eV with the supercell's settings. These values leave out spin–orbit coupling, which narrows the ground state's gap by 0.02 eV. Unless it is said below, a deep level stays put while those edges move, so its depth changes by that edge's shift.", "The level (+2/0) takes more than one electron at once (negative U), and there the charge +1 lies 0.11 eV higher.", "At a charge of +2, its nearest Au (at first 2.49 Å away) moves about 0.45 Å outwards, and its 2 nearest La (at first 2.93 Å away) move about 0.2 Å outwards. At a charge of 0, its nearest Au (at first 2.49 Å away) moves about 0.85 Å inwards, and its 2 nearest La (at first 2.93 Å away) move about 0.05 Å outwards.", "These energies put the crystal 44 meV per atom above its competing phases of other formulas, so it is taken as level with them, which narrows the chemical potentials' range or fixes them.", "At a charge of +2 the defect can capture an electron from the conduction-band bottom, which frees 1.68 eV. The atoms then move, by 10.7 amu^½ Å in mass-weighted distance, and give 0.82 eV to phonons, so the emission peaks at 0.86 eV. Of that relaxation, 0.17 eV is the correction for the cell's size, mostly for the ions' polarisation beyond it. The motion and its forces are only those within the cell. By the forces that set off that motion, the phonons' mean energy is 13 meV, and so the Huang–Rhys factor is 63. That makes the band 0.24 eV wide at half its height in the cold, and 0.49 eV at 300 K. The two states' parabolas cross 0.22 eV up, which is the classical barrier to capture without light. Any error in HSE06's gap passes into these energies. This capture is at the level (+2/+1), 0.75 eV above the valence-band top and 1.68 eV below the conduction-band bottom. That isn't among the levels above, since the state at a charge of +1 misses being stable by 0.11 eV where it comes nearest. In that state, with one unpaired electron and 42% of the atoms' spin on one Au and one S, its nearest Au (at first 2.49 Å away) moves about 0.25 Å inwards, and its 2 nearest La (at first 2.93 Å away) move about 0.1 Å outwards. Stiff modes rule the phonons' mean energy, so the Huang–Rhys factor is a lower bound. In our tests in GaN, this method's emission peaks were 0.15 to 0.9 eV too low.", "Much of the conduction-band bottom lies on La, whose 4f levels r²SCAN+rVV10 misplaces, so the defect's levels are less sure than usual. No run was made at a negative charge, since the search stops where PBEsol shows no level of the defect's own for more electrons, so such a state isn't ruled out.", "HSE06 often makes so wide a gap too narrow, by a few tenths of an eV or, in the widest, by over 2 eV, so levels may lie further from one edge or both than is given, and one just inside the true gap may be missed. The edges' error also passes into the formation energies of charged states, and of those with a shallow or localised carrier."]}, "run_times": {"this_property": ["Our DFT code, r²SCAN single point, 2 runs (12 atoms): 14 s (48 k-points) and 22 s (144 k-points) on 4 vCPUs (AMD EPYC).", "Our DFT code, r²SCAN single point with band energies (12 atoms, 48 k-points, bands at 52 k-points): 9 s on 16 vCPUs (AMD EPYC).", "Our DFT code, r²SCAN single point with band energies, 2 runs (12 atoms, 48 k-points, bands at 8 k-points): 10 to 19 s each on 4 vCPUs (AMD EPYC).", "Our DFT code, HSE06 single point with band energies (12 atoms, 48 k-points, bands at 2 k-points): 3.4 min on 16 vCPUs (AMD EPYC).", "Our DFT code, r²SCAN single point with band energies (12 atoms, 81 k-points, bands at 4 k-points): 12 s on 4 vCPUs (AMD EPYC).", "Our DFT code, r²SCAN DFPT Γ-point phonons, permittivity and Born charges with their ground state (12 atoms, 81 k-points, further k-points of its own for the field's response): 57 s on 16 vCPUs (AMD EPYC).", "pydefect, finite-size charge corrections, 8 runs: 2 to 3 s each on 4 vCPUs (Intel Xeon), summing to 17 s.", "Its runs, timed or not, include those on the perfect crystal, and any on an element, but not those behind its hull of competing phases."]}}